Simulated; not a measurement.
{"formula": "KAgSnBr6", "space_group": "P-31c", "property": "relaxed structure and formation energy", "method": {"name": "r²SCAN+rVV10", "program": "dft"}, "notes": ["A learned potential took the relaxation's first steps, and DFT finished it. No distortion of lower symmetry was looked for, except any that an order of spins or orbitals brings, so the crystal may be unstable against one.", "The values with spin–orbit coupling rest on a further run, with no atom moved. All the others leave it out.", "The hull is built from a list of measured and predicted phases of these elements, in the same method. Most of those were relaxed by a learned potential and then loosely by DFT, which in a few left the potential's cell as it was.", "In our tests the cohesive energies of 22 transition metals missed by 0.4 eV per atom on average, and a compound carries its elements' errors in proportion.", "The formation energy is relative to bcc K, fcc Ag, grey Sn and solid Br₂.", "Our list of phases has no other structure of this formula, so none was compared.", "r²SCAN+rVV10 puts Cu's and Ag's filled d levels too high, so such a compound's gap is typically 1 to 2 eV too narrow, and can close."], "values": {"formation_energy_eV_per_atom": -0.943, "energy_above_hull_meV_per_atom": 50, "cohesive_energy_eV_per_atom": 2.77, "band_gap_eV": 1.47, "gap_is_direct": false, "least_direct_gap_eV": 1.5, "density_g_per_cm3": 4.16, "volume_Å3_per_atom": 33.05, "magnetic_order": "none", "formation_energy_with_spin_orbit_eV_per_atom": -0.938, "band_gap_with_spin_orbit_eV": 1.46, "least_direct_gap_with_spin_orbit_eV": 1.47, "dimensions_of_bonding": 3, "is_polar": false, "nearest_neighbours_Å": {"Sn–Br": 2.63, "Ag–Br": 2.85, "K–Br": 3.21}, "neighbours": {"K": "6 Br at 3.21 Å [KBr₆ octahedron]", "Ag": "6 Br at 2.85 Å [AgBr₆ octahedron, angles 78 to 95°]", "Sn": "6 Br at 2.63 Å [SnBr₆ octahedron, angles 86 to 95°]", "Br": "1 Sn at 2.63 Å, 1 Ag at 2.85 Å (Sn–Br–Ag 98°) and 1 K at 3.21 Å"}, "lowest_mixture_of_other_formulas": [{"formula": "Ag2SnBr6", "space_group": "R-3", "share_of_atoms": 0.5, "formation_energy_eV_per_atom": -0.624, "structure_is_from": "our own calculations"}, {"formula": "K2SnBr6", "space_group": "P2_1/c", "share_of_atoms": 0.5, "formation_energy_eV_per_atom": -1.362, "structure_is_from": "the Materials Project"}], "energy_above_that_mixture_meV_per_atom": 50}, "structure": {"cell": {"a": 7.139, "c": 13.476}, "sites": [["K", "2b", 0, 0, 0], ["Ag", "2c", "1/3", "2/3", 0.25], ["Sn", "2d", "2/3", "1/3", 0.25], ["Br", "12i", 0.0236, 0.3805, 0.6359]], "relaxed_in": "r²SCAN+rVV10", "before_relaxation": {"source": "a calculated one from the Alexandria database", "space_group": "P-31c", "cell": {"a": 7.278, "c": 14.195}, "sites": [["K", "2b", 0, 0, 0], ["Ag", "2c", "1/3", "2/3", 0.25], ["Sn", "2d", "2/3", "1/3", 0.25], ["Br", "12i", 0.0247, 0.3816, 0.6408]]}}, "notes_on_the_results": {"notes": ["Through its 6 Br, Ag shares edges with 3 Sn. Through its 6 Br, Sn shares edges with 3 Ag. That count leaves out K.", "No moments survive from a start with parallel spins.", "The band gap is indirect, from a point near k = (0.33, 0.33, 0.28) to Γ. The least direct gap lies at Γ. Here k is in the reciprocal axes of the conventional cell."], "on_the_method": {"known_error": "On compounds with a large volume per atom in our tests, it missed measured formation enthalpies by 0.06 eV per atom and volumes by 1.7% on average. Its competing phases and elements may have used any of our builds. Put on one zero, their energies agreed within 0.13 meV per atom in nine of ten, but about one magnetic run in fifty ended in another state."}}, "run_times": {"relaxation_and_ground_state": ["The learned potential PET-MAD, first guess at the structure, which DFT may not use (18 atoms): 15 s on 4 vCPUs (Intel Xeon).", "r²SCAN+rVV10 single point, 2 runs (18 atoms): 11 s (32 k-points, spin-polarised) and 11 s (75 k-points) on 16 vCPUs (Intel Xeon).", "r²SCAN+rVV10 single point (18 atoms, 12 k-points): 14 s on 4 vCPUs (Intel Xeon).", "r²SCAN+rVV10 relaxation (18 atoms, 32 k-points, 6 steps): 10 s on 16 vCPUs (Intel Xeon).", "r²SCAN+rVV10 single point with band energies, 2 runs (18 atoms, 32 k-points): 11 s (bands at 9 k-points) and 18 s (bands at 29 k-points) on 16 vCPUs (Intel Xeon).", "r²SCAN+rVV10+SOC single point with band energies (18 atoms, 12 k-points, bands at 8 k-points): 7 s on 16 vCPUs (AMD EPYC).", "Together these used 20 vCPU-minutes."]}}